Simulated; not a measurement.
{"conductor": "Cu (fcc)", "grain_boundary": "asymmetric 38.8° boundary (-8 -11 10)/(16 -5 -2) (Σ95)", "series": ["Asymmetric high-angle grain boundaries in Cu (fcc)", "The asymmetric 38.8° boundary (-8 -11 10)/(16 -5 -2) (Σ95) in cubic conductors"], "method_of_the_energies": "Plane-wave PAW DFT in our DFT code, at 0 K, without vibrations or spin–orbit coupling. The periodic cell has 288 atoms, and two boundaries about 16 Å apart, which an inversion makes alike. r²SCAN relaxed its atoms (to 0.015 eV/Å, on a like mesh, and without the program's test for saddles) and its third vector. The energies are single points on a mesh of 68 k-points in the whole zone, in 2 layers along the normal, with a Gaussian smearing of 0.15 eV extrapolated to none, and with the search for lower electronic states on. Those in PBEsol and RPBE are on r²SCAN's structures, scaled evenly to each method's own bulk volume. The plane waves fade out smoothly around 450 eV in r²SCAN, 450 eV in PBEsol and 450 eV in RPBE. The boundary's energy is the excess over the perfect crystal, on the same k-points in the plane, so that much of their error cancels.", "method_of_the_resistance": "Landauer transmission at zero bias between two semi-infinite perfect crystals, from plane-wave PAW DFT in our DFT code, in r²SCAN, PBEsol and LAK (the meta-GGA of Lebeda, Aschebrock and Kümmel), all on one structure. The junction's potential comes from a slab of 428 atoms, with about 15 Å or more of each crystal, k-points that span 38 Å or more, a Gaussian smearing of 0.1 eV and no search for lower electronic states. Each crystal's potential comes from a bulk run of its own. The plane waves fade out smoothly around 450 eV in r²SCAN, 360 eV in PBEsol and 570 eV in LAK. The conductance per area, G, is averaged over the electrons' energies at 300 K, with the atoms at rest, and is summed over 44 inequivalent k-points in r²SCAN, on a fixed mesh of 14×6. With G₁ and G₂ the perfect crystals' ballistic conductances, the specific resistance is 1/G − (1/G₁ + 1/G₂)/2, a formula that takes the arriving electrons' directions to be randomised. 1 fΩ m² is 10⁻¹⁵ Ω m². The junction is one boundary of the periodic cell, cut midway to the next on each side, and not relaxed again. The program's second, refined self-consistent run was left out.", "structure_found_by": "Learned potentials only proposed the structures. 2 independent searches, and one more from their best, made 1,459 trials on the learned NEP89 and PET-MAD-XS, many with annealing, that varied the grains' slide and the boundary's number of atoms. The learned PET-MAD ranked the best. r²SCAN relaxed 5 candidates, and this is the lowest that ended soundly, as the relaxation's mesh ranked them. No larger repeat was tried, and the search kept the boundary to a layer about 10 Å thick.", "tests": "These tests began from our usual meshes, which have a single layer of k-points along the normal. We tested one randomly drawn high-angle boundary in each of nine conductors, in r²SCAN. Grains about 1.7 times as thick changed the energy by at most 3%. Outside MoSi2, they changed the resistance by 4% in Cu and by under 2% in the rest. In six, 18 Å of each crystal in place of 11, and a finer sum over k-points, each changed the resistance by under 1%. MoSi2's changed by 7% with a longer slab and by 2% with a finer sum. Searches twice as long, from other seeds, changed the energy by at most 1.9% for eight boundaries in elemental metals and eight in compounds, but two of their resistances by 5 and 9%. For one boundary each in CoAl, RhAl, IrAl, NiSi and NiSi2, 22 Å of each crystal in place of 15 changed the resistance by at most 0.4%, though a crystal's potential had strayed by up to 0.5 eV. On 15 ordered grain boundaries in 11 conductors, 25 Å of each crystal in the slab changed the resistance by at most 0.5%. As a second code, SIESTA with TBtrans repeated 21 of our smaller general boundaries and faults in PBEsol, on the same structures and by the same formula. Of those, 9 had guests, and all were drawn at random. Our DFT code's whole resistance differed from SIESTA's by a median 0.9%, and by at most 19%.", "lab_check": "This method missed its lab check. As a share of what measured polycrystals show for each boundary crossed, which is itself uncertain by up to twofold, the median resistance of three to five clean general boundaries was about 110% in Al, 30% in Cu and 30% in Ni. Against less certain measurements it was about 110% in Ag, 50% in Au and 90% in Mo. In Zn the search gave too few boundaries to compare. Earlier studies by this method missed too, as real boundaries in bulk metals resisted more than the calculated ones. These energies haven't been compared with measurements.", "geometry": {"chosen": "At random, from the boundaries with unlike planes on the two sides that fit a small periodic cell, are turned by over 15° and lie over 10° from a symmetric one, leaving out those near Σ3 to Σ11. It stands for a general boundary, but isn't a draw from a real film's.", "lower grain": {"plane": "(-8 -11 10)", "along_x": "[-1 -2 -3]"}, "upper grain": {"plane": "(16 -5 -2)", "along_x": "[-1 -2 -3]"}, "disorientation_deg": 38.8, "that_smallest_equivalent_rotation's_axis_from_the_boundary's_normal_deg": 90, "sigma": 95, "largest_strain_of_either_grain_in_the_plane_percent": 0.0, "r²SCAN_lattice_constants_A": [3.576, 3.576, 3.576]}, "doubts": ["Some of these results are doubtful; see the notes after them."], "energy_J_m2": {"r²SCAN": 1.04, "PBEsol": 1.1, "RPBE": 0.85}, "resistance": {"r²SCAN": {"specific_resistance_fOhm_m2": 0.206, "conductance_per_fOhm_m2": 0.9163, "perfect_crystal's_ballistic_conductance_per_fOhm_m2": {"lower grain": 1.11, "upper grain": 1.14}, "percent_of_channels_reflected": {"lower grain": 17.8, "upper grain": 19.9}, "percent_that_must_reflect_for_want_of_a_channel_at_the_same_wavevector_of_this_cell": {"lower grain": 1.0, "upper grain": 4.0}, "change_in_the_resistance_on_every_other_k_point_percent": -1.8}, "PBEsol": {"specific_resistance_fOhm_m2": 0.206, "conductance_per_fOhm_m2": 0.917, "perfect_crystal's_ballistic_conductance_per_fOhm_m2": {"lower grain": 1.11, "upper grain": 1.15}, "percent_of_channels_reflected": {"lower grain": 17.7, "upper grain": 20.1}, "percent_that_must_reflect_for_want_of_a_channel_at_the_same_wavevector_of_this_cell": {"lower grain": 1.0, "upper grain": 4.0}, "change_in_the_resistance_on_every_other_k_point_percent": -2.1}, "LAK": {"specific_resistance_fOhm_m2": 0.211, "conductance_per_fOhm_m2": 0.9113, "perfect_crystal's_ballistic_conductance_per_fOhm_m2": {"lower grain": 1.12, "upper grain": 1.14}, "percent_of_channels_reflected": {"lower grain": 18.3, "upper grain": 20.1}, "percent_that_must_reflect_for_want_of_a_channel_at_the_same_wavevector_of_this_cell": {"lower grain": 1.0, "upper grain": 3.0}, "change_in_the_resistance_on_every_other_k_point_percent": -1.9}}, "its_range_across_methods_as_percent_of_their_mean": 2.5, "resistivity_that_one_such_boundary_across_a_line_every_10_nm_would_add_uOhm_cm": {"r²SCAN": 2.06, "PBEsol": 2.06, "LAK": 2.11}, "resistance_over_that_of_a_wall_that_scatters_every_electron_at_random": {"r²SCAN": 0.23, "PBEsol": 0.23, "LAK": 0.24}, "another_form_of_this_boundary": {"about": "In r²SCAN, the next form, as the relaxation's mesh ranked them.", "energy_J_m2": 1.05, "specific_resistance_fOhm_m2": 0.209}, "the_boundary": {"about": "In r²SCAN, against the perfect crystal with as many atoms. An atom is disturbed if its dozen or so nearest neighbours lie, as a root mean square, over 0.25 Å from their places on either side.", "repeat's_area_A2": 107.9, "excess_volume_A3_per_A2": 0.27, "disturbed_atoms_per_nm2": 40.8, "thickness_of_their_layer_A": 5.2, "change_in_pairs_within_3.05_A_per_nm2": {"Cu–Cu": -18.5}, "shortest_distances_A": {"Cu–Cu": {"here": 2.27, "in_the_bulk": 2.53}}, "roomiest_hole's_distance_to_its_atoms_A": {"here": 2.01, "in_the_bulk": 1.79}}, "structure": {"repeat_in_the_plane_A": [[6.6894, 0.0, 0.0], [-2.8669, 16.133, 0.0]], "lower_crystal": {"fills_the_heights_below_A": 0.0, "vectors_A": [[-6.6894, 0.0, 0.0], [2.8669, -16.133, 0.0], [2.3891, 0.8208, 0.1059]], "atoms_A": [["Cu", -0.717, 15.723, -0.053]]}, "atoms_between_A": [["Cu", 4.528, 0.415, 0.054], ["Cu", 0.222, 1.241, 0.121], ["Cu", 2.604, 2.075, 0.207], ["Cu", 4.981, 2.894, 0.31], ["Cu", 0.685, 3.714, 0.407], ["Cu", 3.078, 4.539, 0.519], ["Cu", 5.474, 5.355, 0.639], ["Cu", 1.173, 6.17, 0.755], ["Cu", 3.57, 6.983, 0.878], ["Cu", -0.715, 7.807, 1.01], ["Cu", 1.684, 8.615, 1.136], ["Cu", 4.079, 9.425, 1.264], ["Cu", -0.22, 10.248, 1.382], ["Cu", 2.177, 11.069, 1.5], ["Cu", -2.118, 11.88, 1.596], ["Cu", 0.265, 12.698, 1.719], ["Cu", 2.647, 13.534, 1.809], ["Cu", -1.651, 14.351, 1.875], ["Cu", 0.714, 15.168, 1.973], ["Cu", 3.087, 16.01, 2.052], ["Cu", 1.658, 0.707, 2.109], ["Cu", 4.02, 1.533, 2.229], ["Cu", -0.279, 2.354, 2.305], ["Cu", 2.119, 3.192, 2.415], ["Cu", 4.51, 3.997, 2.531], ["Cu", 0.216, 4.814, 2.654], ["Cu", 2.595, 5.637, 2.77], ["Cu", 5.009, 6.455, 2.88], ["Cu", 0.718, 7.274, 3.029], ["Cu", 3.118, 8.069, 3.156], ["Cu", -1.172, 8.902, 3.3], ["Cu", 1.216, 9.706, 3.385], ["Cu", 3.613, 10.525, 3.51], ["Cu", -0.696, 11.349, 3.648], ["Cu", 1.7, 12.189, 3.746], ["Cu", 4.097, 12.985, 3.786], ["Cu", -0.229, 13.786, 3.941], ["Cu", -2.147, 15.497, 4.007], ["Cu", 2.11, 14.668, 4.013], ["Cu", 3.093, 0.134, 4.131], ["Cu", 5.412, 1.003, 4.219], ["Cu", 1.164, 1.85, 4.265], ["Cu", 3.541, 2.659, 4.444], ["Cu", 5.96, 3.45, 4.536], ["Cu", 1.644, 4.273, 4.691], ["Cu", 4.011, 5.105, 4.732], ["Cu", -0.234, 5.931, 4.884], ["Cu", 2.142, 6.724, 5.07], ["Cu", 4.578, 7.529, 5.156], ["Cu", 0.257, 8.334, 5.346], ["Cu", 2.655, 9.167, 5.392], ["Cu", -1.617, 10.02, 5.583], ["Cu", 0.779, 10.77, 5.587], ["Cu", 3.155, 11.645, 5.715], ["Cu", 3.59, 14.173, 5.835], ["Cu", -1.191, 12.456, 5.975], ["Cu", 1.232, 13.313, 6.069], ["Cu", -0.724, 14.904, 6.071], ["Cu", 0.16, 0.596, 6.082], ["Cu", 2.547, 1.199, 6.203], ["Cu", 4.978, 2.19, 6.448], ["Cu", 1.709, 15.793, 6.486], ["Cu", 5.408, 4.639, 6.63], ["Cu", 0.733, 2.882, 6.647], ["Cu", 3.072, 3.777, 6.758], ["Cu", 1.121, 5.295, 6.941], ["Cu", 3.612, 6.213, 7.026], ["Cu", 4.084, 8.632, 7.312], ["Cu", -0.675, 6.912, 7.346], ["Cu", 1.738, 7.807, 7.378], ["Cu", -0.15, 9.288, 7.654], ["Cu", 2.409, 10.325, 7.672], ["Cu", 0.413, 11.636, 7.731], ["Cu", 3.232, 12.917, 7.809], ["Cu", -2.477, 15.31, 7.84], ["Cu", -1.929, 10.944, 8.077], ["Cu", 3.338, 1.851, 8.243], ["Cu", -0.063, 15.588, 8.288], ["Cu", -1.008, 13.333, 8.407], ["Cu", -0.636, 3.583, 8.536], ["Cu", 5.66, 1.141, 8.573], ["Cu", 2.216, 5.949, 8.936], ["Cu", 1.764, 3.525, 9.015], ["Cu", 2.159, 14.936, 9.026], ["Cu", 4.644, 5.565, 9.301], ["Cu", 5.046, 8.035, 9.311], ["Cu", 1.274, 1.038, 9.417], ["Cu", 1.583, 12.614, 9.483], ["Cu", 1.064, 10.152, 9.652], ["Cu", 0.722, 7.7, 9.765], ["Cu", 4.161, 3.171, 9.972], ["Cu", -2.158, 14.707, 10.018], ["Cu", 3.978, 12.271, 10.06], ["Cu", 3.517, 9.817, 10.116], ["Cu", 0.261, 5.198, 10.209], ["Cu", 3.687, 0.647, 10.274], ["Cu", 0.213, 14.359, 10.513], ["Cu", 3.125, 7.348, 10.65], ["Cu", -0.15, 2.699, 10.667], ["Cu", -0.382, 11.887, 10.681], ["Cu", 6.012, 0.311, 10.957], ["Cu", 2.69, 4.858, 11.025], ["Cu", -0.784, 9.426, 11.074], ["Cu", 2.592, 13.969, 11.308], ["Cu", 2.218, 2.407, 11.331], ["Cu", -1.178, 6.923, 11.403], ["Cu", 2.102, 11.464, 11.545], ["Cu", -1.142, 16.104, 11.724], ["Cu", 5.08, 4.515, 11.756], ["Cu", 1.636, 9.029, 11.783], ["Cu", -1.673, 13.567, 12.057], ["Cu", 1.198, 6.588, 12.097], ["Cu", 4.598, 2.033, 12.145], ["Cu", 4.478, 11.125, 12.237], ["Cu", 1.227, 15.699, 12.456], ["Cu", 0.761, 4.132, 12.498], ["Cu", 4.017, 8.695, 12.522], ["Cu", 0.694, 13.212, 12.709], ["Cu", 0.298, 1.667, 12.874], ["Cu", 3.589, 6.23, 12.899], ["Cu", 0.178, 10.77, 12.965], ["Cu", 3.622, 15.334, 13.167], ["Cu", 3.146, 3.765, 13.249], ["Cu", -0.275, 8.311, 13.297], ["Cu", 3.086, 12.846, 13.467], ["Cu", 2.68, 1.307, 13.602], ["Cu", -0.704, 5.857, 13.653], ["Cu", 2.577, 10.391, 13.741], ["Cu", -0.68, 14.962, 13.911], ["Cu", 5.537, 3.397, 14.007], ["Cu", 2.113, 7.941, 14.037], ["Cu", -1.207, 12.482, 14.211], ["Cu", 5.073, 0.926, 14.345], ["Cu", 1.675, 5.489, 14.387], ["Cu", -1.72, 10.036, 14.47], ["Cu", 1.703, 14.592, 14.631], ["Cu", 1.235, 3.03, 14.747], ["Cu", 4.504, 7.583, 14.787], ["Cu", 1.172, 12.125, 14.918], ["Cu", 0.773, 0.561, 15.082], ["Cu", 4.065, 5.117, 15.136], ["Cu", 0.666, 9.671, 15.209], ["Cu", 4.091, 14.231, 15.367], ["Cu", 3.623, 2.652, 15.492]], "upper_crystal": {"fills_the_heights_above_A": 15.516, "vectors_A": [[-6.6894, 0.0, 0.0], [2.8669, -16.133, 0.0], [-3.3447, 4.5569, 0.1059]], "atoms_A": [["Cu", 3.588, 2.652, 15.463]]}}, "notes_on_the_results": {"doubts": ["In PBEsol: a crystal's potential in the slab strays from its bulk's by over 0.15 eV somewhere, so the slab may be too short."]}, "run_times": ["r²SCAN relaxation of the bulk, in our DFT code (1 atoms): 6 s on 16 vCPUs (AMD EPYC).", "search for the boundary's low forms, on the learned potentials NEP89, PET-MAD-XS and PET-MAD, 3 runs: 2,408 to 2,621 s each on 32 vCPUs (AMD EPYC, Intel Xeon).", "r²SCAN relaxation of a form of the boundary, in our DFT code, 5 runs (288 to 308 atoms): 48 to 93 s each on one H100.", "r²SCAN single points of the grains' perfect crystals, in our DFT code, 2 runs (1 atoms): 35 to 75 s each on 16 vCPUs (Intel Xeon).", "r²SCAN single point of the bicrystal, in our DFT code, 2 runs (288 to 295 atoms): 132 to 148 s each on one H100.", "PBEsol relaxation of the bulk, in our DFT code (1 atoms): 6 s on 16 vCPUs (AMD EPYC).", "PBEsol single point of the bicrystal, in our DFT code (288 atoms): 85 s on one H100.", "PBEsol single points of the grains' perfect crystals, in our DFT code (1 atoms): 113 s on 16 vCPUs (Intel Xeon).", "RPBE relaxation of the bulk, in our DFT code (1 atoms): 6 s on 16 vCPUs (AMD EPYC).", "RPBE single point of the bicrystal, in our DFT code (288 atoms): 107 s on one H100.", "RPBE single points of the grains' perfect crystals, in our DFT code (1 atoms): 43 s on 16 vCPUs (AMD EPYC).", "r²SCAN transmission in our DFT code, 2 runs (428 to 432 atoms): 251 to 281 s each on one H100.", "PBEsol transmission in our DFT code (428 atoms): 232 s on one H100.", "LAK transmission in our DFT code (428 atoms): 360 s on one H100."]}